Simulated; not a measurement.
{"formula": "C2H6K3O8P", "space_group": "P-1", "property": "large polarons", "method": {"name": "r²SCAN+rVV10, by Fröhlich's model and Feynman's solution of it, from the band masses, the Born charges and the vibrations at Γ, with the response to a field in r²SCAN", "program": "dft", "known_error": "In our tests on six simple semiconductors and halides, the electrons' coupling lay within 20% of the value that follows from measurements in five (listed by Devreese, arXiv:cond-mat/0004497) and was half of it in CuCl (whose measured phonon we took from memory), and holes, edges of d or f bands and compounds of Pb, Bi or Po weren't tested."}, "notes": ["Masses are in electron masses, at the polar phonons' energy from each band edge, and α is the Fröhlich coupling. The model leaves out short-range forces, which can trap a carrier whatever its α.", "Here k is in the reciprocal vectors of the cell that is given.", "The remaining notes are on the crystal's structure and ground state.", "The gap in r²SCAN+rVV10 is typically 20 to 30% too narrow, by our tests."], "caution": "Some of these results are doubtful; see the notes after them.", "values": {"electron_frohlich_coupling": 4.04, "electron_polaron_binding_meV": 194, "electron_polaron_mass_m_e": 2.2, "hole_frohlich_coupling": 26.9, "hole_polaron_binding_meV": null, "hole_polaron_mass_m_e": null, "mean_longitudinal_polar_phonon_meV": 45}, "structure": {"cell": {"a": 7.179, "b": 7.369, "c": 9.238, "alpha": 86.38, "beta": 79.73, "gamma": 81.03}, "sites": [["K", "2i", 0.0545, 0.1338, 0.1643], ["K", "2i", 0.2937, 0.4645, 0.7727], ["K", "2i", 0.4179, 0.9995, 0.794], ["H", "2i", 0.0565, 0.8789, 0.4227], ["H", "2i", 0.1119, 0.6383, 0.4291], ["H", "2i", 0.227, 0.3333, 0.325], ["H", "2i", 0.3093, 0.3494, 0.0725], ["H", "2i", 0.3467, 0.2299, 0.4411], ["H", "2i", 0.4735, 0.7219, 0.9885], ["C", "2i", 0.1734, 0.7653, 0.3967], ["C", "2i", 0.3234, 0.7744, 0.4926], ["P", "2i", 0.1282, 0.6881, 0.1341], ["O", "2i", 0.0673, 0.1957, 0.8472], ["O", "2i", 0.1205, 0.4867, 0.1806], ["O", "2i", 0.2475, 0.7164, 0.983], ["O", "2i", 0.2519, 0.768, 0.2436], ["O", "2i", 0.2593, 0.7916, 0.6275], ["O", "2i", 0.2658, 0.2127, 0.3689], ["O", "2i", 0.3941, 0.2532, 0.0132], ["O", "2i", 0.4973, 0.7589, 0.4339]], "relaxed_in": "r²SCAN+rVV10", "starting_structure": "a measured one from the Crystallography Open Database"}, "ground_state": {"method": "r²SCAN+rVV10", "program": "dft", "energy_above_hull_meV_per_atom": 66, "magnetic_order": "none"}, "notes_on_the_results": {"notes": ["ε∞ is 2.26 and ε₀ is 4.81, and 1/ε∞ − 1/ε₀, as a mean over directions, is 0.235. The longitudinal polar modes that screen most lie between 20 and 144 meV. One mean stands for them only roughly.", "Electrons, at Γ: the conductivity mass is 0.82, and α uses ⟨√m⟩² = 0.83. Summed over the polar modes, α is 4.04, and with a mean phonon of 45 meV the length √(ħ/2mω) is 10.1 Å. The polaron is bound by 194 meV, and its mass is 2.2.", "Holes, at the zone-boundary point k = (0, 0, 0.5): the conductivity mass is 27, and α uses ⟨√m⟩² = 36. Summed over the polar modes, α is 26.90, and with a mean phonon of 46 meV the length √(ħ/2mω) is 1.5 Å. The polaron is bound by 3630 meV, and its mass is 450000. With the band's anisotropy, the coupling is taken to add to the polaron's mass as α = 30.67 would in a round band. By direction and band, the masses run from about 15 to 120 or more, so one mass stands for them only roughly. The polaron's binding and mass count as no value, since so strongly coupled a carrier may well trap itself and hop, which a large polaron's model doesn't describe."]}, "run_times": {"this_property": ["r²SCAN+rVV10 finite-difference Γ-point phonons with their ground state (40 atoms, 24 k-points): 14 min on 16 vCPUs (Intel Xeon).", "r²SCAN DFPT permittivity and Born charges with their ground state (40 atoms, 24 k-points, further k-points of its own for the field's response): 20 s on 16 vCPUs (Intel Xeon).", "r²SCAN+rVV10 single point with band energies, 2 runs (40 atoms, 24 k-points, bands at 189 k-points): 28 to 43 s each on 16 vCPUs (Intel Xeon).", "Together these used 4.3 vCPU-hours."]}}